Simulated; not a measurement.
{"film": "Rh", "face": "Rh(211)", "precursor": "[RhCl(CO)2]2", "co_reactants": ["Al(CH3)3"], "about": "A calculated cycle of thermal atomic layer deposition (ALD), in growth on one face of the film itself, so it says nothing of nucleation on another material. Its values are calculated, and use a measurement only where they say so. The precursor and the process may never have been tried, and volatility wasn't calculated. * marks an adsorbed species, (g) a gas and (s) a solid. Formulas show which atoms are joined, and no multiple bonds.", "caveat": "In rev-vdW-DF2's tests of this slab with Cl, CO and an adatom, a finer k-mesh than the energies' moved an energy of adsorption by up to 0.02 eV (1.3%), a wider cell (where the site was the same) by 0.006 eV (0.4%), and more held layers by 0.03 eV (1.7%), where the percentages are of those energies' mean size. The clean slab has no moment in rev-vdW-DF2, but r²SCAN+rVV10 has a magnetic state that is 2 meV an atom lower, which isn't used.", "series": ["Thermal ALD on Rh(211) with Al(CH3)3, in which the metal's precursor changes", "Thermal ALD on Rh(211) from [RhCl(CO)2]2, in which the co-reactant changes", "Thermal ALD from [RhCl(CO)2]2 and Al(CH3)3, in which the film or its face changes"], "conditions": "[RhCl(CO)2]2 at 10 Pa for 2 s, then Al(CH3)3 at 100 Pa for 10 s, each followed by 5 s in vacuum. Single RhCl(CO)2 units are in equilibrium with larger molecules, which are taken to land as such units with no barrier. Single Al(CH3)3 units are in equilibrium with larger molecules, which are taken to land as such units with no barrier.", "method": {"slab": "The slab was cut from the crystal at rev-vdW-DF2's lattice (a = 3.811 Å), and is 8.4 Å thick, with its lowest 50% of atoms held. It has (111) terraces three atoms wide, between (100) steps.", "dft": "Plane-wave PAW DFT in our DFT code. Each adsorbed fragment and each step was calculated alone on a slab about 11 to 14 Å wide. Learned potentials proposed poses and paths, and rev-vdW-DF2 gave the structures and the adsorbates' harmonic vibrations. r²SCAN+rVV10, optB88-vdW and RPBE are single points on those. optB88-vdW is close kin to rev-vdW-DF2, so their agreement shows little. RPBE has no dispersion, and can leave a molecule unbound on those structures, which acts as a false barrier to its landing, so its kinetics means little for bulky precursors.", "network": "The steps were listed by rule: the loss of each ligand, the scissions of small fragments, chosen transfers of H and of ligands, and the ways to volatile products. A step outside that list may be faster. A metal complex or silane that any of our cycles doses is taken only in the pose in which it lands, even where a step makes it on the face. Some have a form that is lower by 0.2 to about 2 eV, so such a step can be far too slow. No step here joins C* to C2*, which can matter. The co-reactant by itself runs on all this cycle's steps, which depend on the precursor's ligands, so its own deposit, and whether growth counts as self-limited, can differ greatly between cycles on one face.", "rates": "Harmonic transition-state theory, on the adsorbates' own modes less a saddle's lowest, with those under 50 cm⁻¹ raised to that, and ideal gases with their full entropy. There's no tunnelling, and equivalent paths count once. Diffusion and a molecule's landing in its adsorbed state are assumed to have no barrier. An atom joins or leaves a solid, with no barrier, as a bare adatom. On a flat face a lone one usually lies well above the solid, so the last ligand may leave more easily at a real step or island. A metal atom can also do so with one of the face's O, as at a kink, and in a further run with one halogen. Either can give etching, which may or may not be real. Where DFT's layers of a compound film's own elements, or of Al or Zn, gather into islands, atoms also pass straight between those and the solids, which can speed etching as well as growth, though a step's values are a lone adatom's. Other atoms first have to leave theirs.", "simulation": "Our own mean-field rate equations, with 15 sites a nm² and nothing fitted to measurements, ran from the clean face for up to 100 cycles. Residues can go on building up for thousands, so even a growth that isn't marked as still changing may later fall, or stop. By-products never return, one with a metal, Si or B but no C or H leaves no faster than its vapour pressure in that functional allows (where it isn't also a reactant, and the calculated solids and 100 Pa of O2 can make it up; RPBE's is often many powers of ten above the others', and can give false etching), and the face keeps its structure. In a cycle, residues stay on top and block the face, and a solid that their chemical potentials favour is only noted. The precursor was also run by itself, on the steps that all its cycles on this face share, and once more with its metal's carbides, nitrides, oxides and phosphides free to grow and one atomic layer of the film within reach. Any carbon of its own can also become graphite, with no barrier, in a third such run, and in no other. In those three its own O, and its N except on a nitride, are crowded as its other fragments are. No other solid has a surface of its own, so the model can miss the growth of an oxide that ends a real window. The cycles ended sooner only where they repeated exactly, or were very slow to integrate. Any others are marked as still changing if their deposit varied by over 5% plus 0.005 atoms a nm² in the last 30, unless they swing. A swing's mean can depend on the time steps. Bare foreign adatoms that are under 1e-20 a site name no solid, unless the face also holds islands of them, or bare carbon chains. A gas whose solids weren't calculated is assumed to have another halide's vapour pressure: RhCl3 takes RhI3's. In rev-vdW-DF2 at 300 °C, 37 pairs of one metal's like chlorides, bromides and iodides, of which at least one was under 100 Pa, differed by a mean 0.8 powers of ten (6% of the free energy of vaporisation), and Mo's and Rh's fluorides by up to 4.", "crowding": "A fragment's binding weakens as in DFT's layers of it, or of one with the same two or more atoms other than H, and steeply beyond the densest, which a small cell can make too sharp for a large ligand. Any other, and NH3, is raised by the layer's spreading pressure times its van der Waals footprint, and if it's volatile by at most its binding. Any attraction in DFT's layers is left out, unless single atoms gather into islands. A gas with a calculated vapour pressure counts as volatile above 1e-4 Pa, a sharp switch that can itself start or stop the growth. Only this cycle's own layers lend their curves, so another cycle on this face may crowd the same fragment differently. A molecule that may lie on top of the layer takes almost no room, so one that evaporates slowly can pile up past a layer. A metal complex's saddle is raised as its reactants are, and any other by the mean of its two sides. There are no hydrogen bonds between unlike species, so NH3 and H2O are hindered too much. In 5678 of our rev-vdW-DF2 calculations of a fragment or a saddle in a layer of another, made after this rule was chosen, the mean rise was 0.52 eV, and 0.80 eV by this rule, whose mean error was 0.50 eV (77% of the rises' mean size). 40% of those layers were of O, CO, Cl or F, and 75% on pure metals. A full layer can jam, since a step's products need their whole size in it, which can give a false lack of growth. Growth can be very sensitive to those sizes: making one residue 7% smaller cut one cycle's a hundredfold, and giving fragments that differ only in H their own sizes, in place of one, moved some onsets by over 200 K, in several functionals alike. The model also assumes that H crowds only H, that bare metal atoms crowd only each other, that a co-reactant's own O, N, halogen, Si, B, Al or Zn species crowd only each other (but for O beside a halide or oxide precursor), and that all the rest crowd each other. In DFT's layers those groups do crowd each other. The assumption stands in for a real layer's defects and for reactions on top of it, so the groups' amounts can add up to more than a real face holds. One further run has a single group."}, "checks_against_measurements": ["This model missed our pass mark against published processes (70% of each outcome right, and temperatures within 50 K, better than guessing their median and 75% in order). So did an earlier version, whose cases guided its changes. It ran at its own doses, on flat faces, and is fitted to no case, but wasn't built blind to any. Growth counted, self-limited or not, at any temperature that the paper tried, unless one foreign solid stayed favoured. The figures are rev-vdW-DF2's. Its new cases are too few for a pass. Of 6 processes that grew the metal, it grew it in 3, but all of those are just old cases with one more dose. In 6 that grew an oxide or a nitride, it grew no metal, but nothing else either. For 7 precursors, its temperatures of decomposition were a mean 219 K from the published ones (42% of the absolute temperature; +162 K with its sign), or 120 K (23%; +40 K) if their carbon can become graphite, against 85 K for guessing their median. Many of the published ones are only upper bounds, and one is disputed. On the old cases, which are no test of the changes, it grew the metal in 19 of the 24 that did (RPBE in 4, and rev-vdW-DF2 in 2 if every adsorbate crowds every other), and wrongly in 3 of the 11 that didn't. It was off by 78 K (16%; +58 K) in 18 lowest reported temperatures of growth, against 47 K for guessing, and by 267 K (50%; +255 K) in 8 of decomposition, or 126 K (24%; +37 K) with graphite, against 86 K. Temperatures outside 50 to 650 °C count as those ends, and without graphite 9 of the 15 precursors didn't decompose below 650 °C. Most of the processes that grew the metal burn the ligands of Ru, Rh or Ir, and none confirms the model's growth from a chloride, or of a silicide or an aluminide.", "Against the tabulated enthalpies of 26 whole reactions of 12 precursors (halides, carbonyls and RuO₄), for each molecule of precursor, the mean absolute error was 1.57 eV (47% of the mean size) in rev-vdW-DF2, 1.59 (47%) in r²SCAN+rVV10, 1.94 (57%) in optB88-vdW and 1.76 (52%) in RPBE. Every one was too far uphill in every method, so the methods' spread doesn't show this error. VASP repeated three of them in all but RPBE, and was a further 0.05 to 0.36 eV uphill (2% to 13% of the error). In rev-vdW-DF2, 93 differences between them of over 0.3 eV (5.1 on average) were 15% off, and 95% had the right sign. So rev-vdW-DF2 missed our pass mark (0.5 eV and 15%). For 3 that burn two precursors' ligands, the mean absolute error was 5.53 eV (8.9% of the mean size) in rev-vdW-DF2, 4.46 (7.1%) in r²SCAN+rVV10, 5.67 (9.1%) in optB88-vdW and 4.88 (7.8%) in RPBE. So rev-vdW-DF2 missed our pass mark (the same).", "Against 15 barriers of small molecules on Ru, Rh, Ir and NiAl, derived from measurements (three are those of functionals that match molecular beams, one of them RPBE), the mean absolute error was 0.41 eV (46% of the mean size) in rev-vdW-DF2, 0.50 (55%) in r²SCAN+rVV10, 0.35 (39%) in optB88-vdW and 0.16 (18%) in RPBE. On average rev-vdW-DF2 put the 7 from the gas 0.56 eV (77%) too low, the 5 splittings on the surface 0.29 eV (31%) too low and the 3 recombinations 0.28 eV (22%) too high. In rev-vdW-DF2, 29 differences between them of over 0.2 eV (0.87 on average) were 58% off, and 86% had the right sign. So rev-vdW-DF2 missed our pass mark (0.2 eV and 25%, with differences under 50% off and 85% right in sign). RPBE met it. Trends between faces are barely tested. No measured case had a halogen, a precursor or a large ligand, or was on Mo or a silicide.", "Against 9 binding energies of H, O and small molecules on Ru, Rh and Ir, derived from measurements, the mean absolute error was 0.33 eV (29% of the mean size) in rev-vdW-DF2, 0.49 (43%) in r²SCAN+rVV10, 0.33 (29%) in optB88-vdW and 0.29 (25%) in RPBE. In rev-vdW-DF2, all of them were too strong. RPBE's error is mostly that of NH₃ and two alkanes, which it binds too weakly or not at all. In rev-vdW-DF2, 7 differences between them of over 0.2 eV (0.61 on average) were 25% off, and 100% had the right sign. So rev-vdW-DF2 missed our pass mark (0.2 eV and 25%, with differences under 50% off and 85% right in sign). Trends between faces are barely tested. No measured case had a halogen, a precursor or a large ligand, or was on Mo or a compound."], "this_network": {"fragments": 56, "steps": {"with a saddle": 80, "with no saddle on their lowest proposed path": 6, "with an estimated top": 1, "dropped, since a fragment of theirs falls apart by itself": 3, "left out for want of a value": 2}, "layers": 14, "left_out": ["Al(CH3)3Cl* + Rh(CO)2* → Al(CH3)2Cl* + Rh(CH3)(CO)2*", "AlCl* + H* → Al* + HCl*"]}, "how_steps_are_given": "Each functional's list is the reaction energy and the barrier (electronic, in eV), and log10 of the rate constant per second at 200, 300 and 400 °C. All are for the bare face, and count from reactants that lie apart, so crowding changes them. A rate is the constant times each reactant's coverage, and a landing's is for one site at its dose's pressure. The bonds and the prefactor are rev-vdW-DF2's, and the prefactor goes with the electronic barrier at 300 °C. The lists of fastest steps rank only scissions, chosen transfers and desorption, and not additions or most other reverse steps, which may be faster.", "cycle": {"simulation": "rev-vdW-DF2's at 200 °C", "outcome": "growth, with solid C favoured; the deposit rises steeply with a longer dose of [RhCl(CO)2]2, to several layers", "its mean cycle's balance for each Rh atom, to two figures, without traces but with side reactions, which an endless supply of gas can make huge": "0.4 [RhCl(CO)2]2(g) + 0.21 RhCl(CO)2(g) + 0.36 Al(CH3)3(g) → Rh(s) + 0.31 AlCl3(g) + 0.053 AlCl(g) + 0.36 C2H2(g) + 2 CO(g) + 0.57 H2(g) + 0.1 CH3(g) + 0.27 CH4(g)", "doubt": "For its gases to leave at 200 °C, the model's crowding has to weaken their binding: C2H2's by at least 1.4 eV and AlCl3's by at least 1.3 eV. On a real face they may stay, or react in another way.", "route": "One closed route along that cycle's net flows, for one unit of Rh. Others run beside it, so its net reaction needn't be the balance.", "net": {"reaction": "1/2 [RhCl(CO)2]2(g) + 1/3 Al(CH3)3(g) → Rh(s) + 1/3 AlCl3(g) + 1/6 C2H2(g) + 2 CO(g) + 2/3 CH4(g)", "electronic energy, and free energy at 200, 300 and 400 °C with each gas at 1 bar, in eV": {"rev-vdW-DF2": [0.74, -0.83, -1.13, -1.42], "r²SCAN+rVV10": [0.86, -0.71, -1.01, -1.3], "optB88-vdW": [0.72, -0.85, -1.15, -1.44], "RPBE": [0.79, -0.78, -1.08, -1.37]}, "agreement": "The functionals agree on the sign at 300 °C, where they differ by up to 0.14 eV, or 13% of its mean size.", "by_other_methods": {"about": "Enthalpy at 298 K, partly from measurement. The gases and the solid's free atoms are in each method, in Gaussians, with rev-vdW-DF2's vibrations. The atoms condense by their elements' measured enthalpies of sublimation (CRC Handbook, 2000), and a compound forms from its elements in rev-vdW-DF2. It has no spin–orbit coupling, whose lowering of a heavy atom would put deposition further downhill. No rate or simulation uses it. Against the tabulated enthalpies of 12 reductions of gaseous halides and oxides by H₂, the mean absolute error was 0.46 eV (20% of the mean size) in ωB97M-V, 0.55 (23%) in ωB97M(2) and 0.35 (15%) in CCSD(T). So ωB97M-V missed our pass mark (0.5 eV and 15%). On the 26 reactions by which the slabs' methods were checked, the mean absolute error was 0.72 eV (21% of the mean size) in ωB97M-V, 0.85 (25%) in ωB97M(2) and 0.32 (9.4%) in CCSD(T). On the 3 that burn ligands, the mean absolute error was 1.68 eV (2.7% of the mean size) in ωB97M-V, 1.68 (2.7%) in ωB97M(2) and 0.32 (2.1%) in CCSD(T) (on the 1 that gave a value). No scored case had Rh or Ir.", "enthalpy_at_25_°C_eV": {"ωB97M-V": -0.36, "ωB97M(2)": 0.22}}}, "doses": [{"dose": "[RhCl(CO)2]2", "sum": "1/2 [RhCl(CO)2]2(g) + 1/3 Al* → Rh(s) + 1/3 AlCl3(g) + 2 CO(g)", "steps": [{"step": "[RhCl(CO)2]2(g) → 2 RhCl(CO)2*", "times": "1/2", "rev-vdW-DF2": [-6.38, 0.0, 3.6, 3.6, 3.5], "r²SCAN+rVV10": [-7.22, 0.0, 3.6, 3.6, 3.5], "optB88-vdW": [-6.15, 0.0, 3.6, 3.6, 3.5], "RPBE": [-3.46, 0.0, 3.6, 3.5, 2.6]}, {"step": "RhCl(CO)2* → RhCl(CO)* + CO*", "rev-vdW-DF2": [-0.51, 0.04, 12.2, 12.3, 12.3], "r²SCAN+rVV10": [-0.55, 0.05, 12.1, 12.2, 12.3], "optB88-vdW": [-0.5, 0.01, 12.5, 12.5, 12.6], "RPBE": [-0.61, 0.01, 12.5, 12.5, 12.5], "bonds_at_the_saddle": "Rh–C 2.33 Å", "log10_prefactor": 12.7}, {"step": "RhCl(CO)* → RhCl* + CO*", "rev-vdW-DF2": [-0.15, 0.28, 10.1, 10.6, 11.0], "r²SCAN+rVV10": [-0.14, 0.3, 9.9, 10.4, 10.8], "optB88-vdW": [-0.16, 0.22, 10.7, 11.1, 11.4], "RPBE": [-0.23, 0.23, 10.6, 11.1, 11.4], "bonds_at_the_saddle": "Rh–C 2.57 Å", "log10_prefactor": 13.1}, {"step": "RhCl* → Rh* + Cl*", "rev-vdW-DF2": [-0.03, 0.23, 10.4, 10.8, 11.1], "r²SCAN+rVV10": [0.0, 0.24, 10.3, 10.7, 11.0], "optB88-vdW": [-0.06, 0.19, 10.8, 11.1, 11.4], "RPBE": [-0.1, 0.2, 10.7, 11.1, 11.3], "bonds_at_the_saddle": "Rh–Cl 2.63 Å", "log10_prefactor": 12.8}, {"step": "CO* → CO(g)", "times": "2", "rev-vdW-DF2": [2.17, 2.17, -6.7, -2.8, -0.1], "r²SCAN+rVV10": [2.37, 2.37, -8.8, -4.5, -1.6], "optB88-vdW": [2.11, 2.11, -6.1, -2.3, 0.3], "RPBE": [1.76, 1.76, -2.3, 0.9, 3.0], "log10_prefactor": 16.3}, {"step": "Al* + Cl* → AlCl*", "times": "1/3", "rev-vdW-DF2": [0.08, 0.48, 7.6, 8.5, 9.1], "r²SCAN+rVV10": [0.07, 0.53, 7.1, 8.1, 8.8], "optB88-vdW": [0.03, 0.47, 7.7, 8.6, 9.2], "RPBE": [-0.15, 0.46, 7.8, 8.7, 9.3], "bonds_at_the_saddle": "Al–Cl 2.67 Å", "log10_prefactor": 12.7}, {"step": "AlCl* + Cl* → AlCl2*", "times": "1/3", "rev-vdW-DF2": [0.39, 0.41, 7.8, 8.5, 9.1], "r²SCAN+rVV10": [0.34, 0.4, 7.8, 8.5, 9.1], "optB88-vdW": [0.41, 0.42, 7.6, 8.4, 9.0], "RPBE": [0.59, 0.59, 6.4, 7.6, 8.2], "bonds_at_the_saddle": "Al–Cl 2.64 Å", "log10_prefactor": 12.1}, {"step": "AlCl2* + Cl* → AlCl3*, with no saddle by assumption", "times": "1/3", "note": "Many starts of AlCl3* fell apart as they relaxed on the learned potential PET-MAD, so the simulation lets it split and rejoin with no saddle, beside any path that has one. DFT didn't test that.", "reaction_energy_eV": {"rev-vdW-DF2": 0.43, "r²SCAN+rVV10": 0.47, "optB88-vdW": 0.38, "RPBE": 0.45}}, {"step": "AlCl3* → AlCl3(g)", "times": "1/3", "rev-vdW-DF2": [3.04, 3.04, -15.1, -9.6, -5.8], "r²SCAN+rVV10": [3.55, 3.55, -20.4, -14.0, -9.6], "optB88-vdW": [2.94, 2.94, -14.0, -8.7, -5.1], "RPBE": [1.64, 1.64, -0.2, 2.7, 4.7], "log10_prefactor": 17.1}, {"step": "Rh* → Rh(s)", "reaction_energy_eV": {"rev-vdW-DF2": -0.4, "r²SCAN+rVV10": -0.39, "optB88-vdW": -0.38, "RPBE": -0.34}}]}, {"dose": "Al(CH3)3", "sum": "1/3 Al(CH3)3(g) → 1/3 Al* + 1/6 C2H2(g) + 2/3 CH4(g)", "steps": [{"step": "Al(CH3)3(g) → Al(CH3)3*", "times": "1/3", "rev-vdW-DF2": [-2.34, 0.0, 5.0, 4.9, 4.9], "r²SCAN+rVV10": [-2.84, 0.0, 5.0, 4.9, 4.9], "optB88-vdW": [-2.24, 0.0, 5.0, 4.9, 4.9], "RPBE": [-0.77, 0.0, 5.0, 4.9, 4.9]}, {"step": "Al(CH3)3* → Al(CH3)2* + CH3*", "times": "1/3", "note": "Its lowest proposed path had no saddle. Any further barrier is the height of a pose on that path over the lowest one. In DFT further bonds parted beyond its top.", "rev-vdW-DF2": [-0.95, 0.0, 13.0, 13.1, 13.1], "r²SCAN+rVV10": [-0.97, 0.0, 13.0, 13.1, 13.1], "optB88-vdW": [-0.85, 0.0, 13.0, 13.1, 13.1], "RPBE": [-1.03, 0.0, 13.0, 13.1, 13.1], "log10_prefactor": 13.1}, {"step": "Al(CH3)2* → Al(CH3)* + CH3*", "times": "1/3", "rev-vdW-DF2": [-0.64, 0.03, 12.5, 12.6, 12.6], "r²SCAN+rVV10": [-0.63, 0.05, 12.3, 12.4, 12.5], "optB88-vdW": [-0.67, 0.02, 12.6, 12.6, 12.6], "RPBE": [-0.81, 0.02, 12.6, 12.6, 12.6], "bonds_at_the_saddle": "Al–C 2.67 Å", "log10_prefactor": 12.8}, {"step": "Al(CH3)* → Al* + CH3*", "times": "1/3", "rev-vdW-DF2": [-0.11, 0.35, 8.2, 8.8, 9.3], "r²SCAN+rVV10": [-0.13, 0.36, 8.1, 8.7, 9.2], "optB88-vdW": [-0.02, 0.4, 7.7, 8.4, 8.9], "RPBE": [0.16, 0.55, 6.1, 7.1, 7.8], "bonds_at_the_saddle": "Al–C 2.61 Å", "log10_prefactor": 11.9}, {"step": "CH3* → CH2* + H*", "times": "1/3", "rev-vdW-DF2": [-0.07, 0.4, 9.6, 10.2, 10.6], "r²SCAN+rVV10": [-0.1, 0.41, 9.5, 10.1, 10.6], "optB88-vdW": [-0.07, 0.42, 9.4, 10.0, 10.5], "RPBE": [-0.03, 0.42, 9.4, 10.0, 10.5], "bonds_at_the_saddle": "C–H 1.68 Å", "log10_prefactor": 13.7}, {"step": "CH2* → CH* + H*", "times": "1/3", "rev-vdW-DF2": [-0.55, 0.22, 11.4, 11.6, 11.8], "r²SCAN+rVV10": [-0.7, 0.18, 11.8, 12.0, 12.1], "optB88-vdW": [-0.4, 0.33, 10.2, 10.7, 11.0], "RPBE": [-0.29, 0.34, 10.1, 10.5, 10.9], "bonds_at_the_saddle": "C–H 1.49 Å", "log10_prefactor": 13.6}, {"step": "CH* → C* + H*", "times": "1/6", "rev-vdW-DF2": [-0.16, 0.72, 6.8, 7.9, 8.7], "r²SCAN+rVV10": [-0.24, 0.72, 6.8, 7.9, 8.7], "optB88-vdW": [-0.09, 0.81, 5.8, 7.1, 8.0], "RPBE": [-0.11, 0.77, 6.2, 7.5, 8.3], "bonds_at_the_saddle": "C–H 1.37 Å", "log10_prefactor": 14.2}, {"step": "CH3* + H* → CH4*", "times": "2/3", "rev-vdW-DF2": [0.29, 0.75, 5.5, 6.9, 8.0], "r²SCAN+rVV10": [0.37, 0.85, 4.5, 6.1, 7.3], "optB88-vdW": [0.2, 0.73, 5.7, 7.2, 8.2], "RPBE": [0.08, 0.65, 6.6, 7.9, 8.8], "bonds_at_the_saddle": "C–H 1.56 Å", "log10_prefactor": 13.5}, {"step": "CH4* → CH4(g)", "times": "2/3", "rev-vdW-DF2": [0.24, 0.24, 11.2, 11.5, 11.7], "r²SCAN+rVV10": [0.36, 0.36, 9.9, 10.4, 10.8], "optB88-vdW": [0.25, 0.25, 11.1, 11.4, 11.6], "RPBE": [-0.14, 0.0, 13.0, 13.1, 13.1], "log10_prefactor": 13.6}, {"step": "CH* + C* → CHC*", "times": "1/6", "rev-vdW-DF2": [0.02, 1.47, -2.6, 0.2, 2.1], "r²SCAN+rVV10": [0.16, 1.68, -4.7, -1.6, 0.6], "optB88-vdW": [-0.11, 1.41, -1.9, 0.7, 2.6], "RPBE": [-0.09, 1.4, -1.8, 0.8, 2.6], "bonds_at_the_saddle": "C–C 1.91 Å", "log10_prefactor": 13.1}, {"step": "CHC* + H* → C2H2*", "times": "1/6", "rev-vdW-DF2": [0.43, 0.64, 6.3, 7.5, 8.3], "r²SCAN+rVV10": [0.5, 0.68, 5.8, 7.1, 8.0], "optB88-vdW": [0.37, 0.65, 6.1, 7.3, 8.2], "RPBE": [0.44, 0.64, 6.2, 7.4, 8.3], "bonds_at_the_saddle": "C–H 1.55 Å", "log10_prefactor": 13.1}, {"step": "C2H2* → C2H2(g)", "times": "1/6", "rev-vdW-DF2": [3.15, 3.15, -16.0, -10.2, -6.2], "r²SCAN+rVV10": [3.5, 3.5, -19.7, -13.3, -8.8], "optB88-vdW": [2.98, 2.98, -14.2, -8.7, -4.9], "RPBE": [2.25, 2.25, -6.4, -2.3, 0.5], "log10_prefactor": 17.5}]}]}, "competing_reactions": {"fastest_steps_of_each_reactant_and_ligand": {"RhCl(CO)2*": [{"step": "RhCl(CO)2* → Rh(CO)2* + Cl*", "note": "Its lowest proposed path had no saddle. Any further barrier is the height of a pose on that path over the lowest one.", "rev-vdW-DF2": [-0.54, 0.0, 13.0, 13.1, 13.1], "r²SCAN+rVV10": [-0.56, 0.0, 13.0, 13.1, 13.1], "optB88-vdW": [-0.53, 0.0, 13.0, 13.1, 13.1], "RPBE": [-0.71, 0.0, 13.0, 13.1, 13.1], "log10_prefactor": 13.1}, {"step": "RhCl(CO)2* → RhCl(CO)* + CO*", "values": "as above"}, {"step": "RhCl(CO)2* + Al* → Rh(CO)2* + AlCl*", "rev-vdW-DF2": [-0.45, 0.28, 9.8, 10.4, 10.7], "r²SCAN+rVV10": [-0.49, 0.38, 8.7, 9.4, 9.9], "optB88-vdW": [-0.5, 0.19, 10.7, 11.1, 11.3], "RPBE": [-0.86, 0.14, 11.3, 11.6, 11.8], "bonds_at_the_saddle": "Rh–Cl 3.15 Å, Cl–Al 2.96 Å", "log10_prefactor": 12.8}, {"step": "RhCl(CO)2* → RhCl(CO)2(g)", "rev-vdW-DF2": [4.38, 4.38, -28.6, -20.6, -15.0], "r²SCAN+rVV10": [4.92, 4.92, -34.4, -25.4, -19.1], "optB88-vdW": [4.29, 4.29, -27.6, -19.8, -14.3], "RPBE": [2.63, 2.63, -10.0, -5.2, -1.9], "log10_prefactor": 17.9}], "Al(CH3)3*": [{"step": "Al(CH3)3* → Al(CH3)2* + CH3*", "values": "as above"}, {"step": "Al(CH3)3* → Al(CH3)* + 2 CH3*, with no saddle by assumption", "note": "Many starts of Al(CH3)3* fell apart as they relaxed on the learned potential PET-MAD, so the simulation lets it split and rejoin with no saddle, beside any path that has one. DFT didn't test that.", "reaction_energy_eV": {"rev-vdW-DF2": -1.59, "r²SCAN+rVV10": -1.59, "optB88-vdW": -1.52, "RPBE": -1.84}}, {"step": "Al(CH3)3* → Al(CH3)3(g)", "rev-vdW-DF2": [2.34, 2.34, -5.9, -1.7, 1.3], "r²SCAN+rVV10": [2.84, 2.84, -11.2, -6.0, -2.4], "optB88-vdW": [2.24, 2.24, -4.8, -0.8, 2.1], "RPBE": [0.77, 0.77, 10.9, 12.2, 13.1], "log10_prefactor": 18.9}], "CO*": [{"step": "CO* → C* + O*", "rev-vdW-DF2": [0.45, 1.7, -5.8, -2.8, -0.6], "r²SCAN+rVV10": [0.34, 1.67, -5.5, -2.5, -0.4], "optB88-vdW": [0.59, 1.78, -6.7, -3.5, -1.2], "RPBE": [0.75, 2.07, -9.8, -6.0, -3.4], "bonds_at_the_saddle": "C–O 2.04 Å", "log10_prefactor": 12.2}, {"step": "CO* → CO(g)", "values": "as above"}], "CH3*": [{"step": "CH3* → CH2* + H*", "values": "as above"}, {"step": "CH3* → CH3(g)", "rev-vdW-DF2": [2.43, 2.43, -8.8, -4.5, -1.4], "r²SCAN+rVV10": [2.4, 2.4, -8.5, -4.2, -1.2], "optB88-vdW": [2.35, 2.35, -7.9, -3.7, -0.8], "RPBE": [1.88, 1.88, -3.0, 0.3, 2.6], "log10_prefactor": 16.9}]}, "the_precursor_alone": {"about": "One dose and purge of the precursor on the clean face at 400 °C, in rev-vdW-DF2's simulation.", "gases_given_off_less_taken_up_per_nm2": {"CO(g)": 6400, "RhCl(CO)2(g)": -2700, "Cl2(g)": 1600, "[RhCl(CO)2]2(g)": -230, "Cl(g)": 0.023}, "left_on_each_nm2": {"Cl*": 2.2, "RhCl3*": 2.0}, "doubt": "For its gases to leave at 400 °C, the model's crowding has to weaken their binding: Cl2's by at least 2.7 eV. On a real face they may stay, or react in another way.", "one_of_its_routes": "RhCl(CO)2(g) → Rh(s) + 1/2 Cl2(g) + 2 CO(g)", "steps": [{"step": "RhCl(CO)2(g) → RhCl(CO)2*", "rev-vdW-DF2": [-4.38, 0.0, -1.6, 0.5, 2.0], "r²SCAN+rVV10": [-4.92, 0.0, -2.8, -0.5, 1.1], "optB88-vdW": [-4.29, 0.0, -1.8, 0.4, 1.8], "RPBE": [-2.63, 0.0, 1.5, 3.0, 3.6]}, {"step": "RhCl(CO)2* → RhCl(CO)* + CO*", "values": "as above"}, {"step": "RhCl(CO)* → RhCl* + CO*", "values": "as above"}, {"step": "RhCl* → Rh* + Cl*", "values": "as above"}, {"step": "CO* → CO(g)", "times": "2", "values": "as above"}, {"step": "2 Cl* → Cl2(g)", "times": "1/2", "note": "No minimum was found for Cl2*, whose pieces stand for it.", "rev-vdW-DF2": [4.93, 4.93, -36.4, -27.4, -21.1], "r²SCAN+rVV10": [5.48, 5.48, -42.3, -32.2, -25.2], "optB88-vdW": [4.94, 4.94, -36.5, -27.5, -21.2], "RPBE": [4.22, 4.22, -28.8, -21.1, -15.8], "log10_prefactor": 15.9}, {"step": "Rh* → Rh(s)", "values": "as above"}]}, "by_thermodynamics": {"about": "Each reactant's most favourable overall reaction by itself or with the film, whatever its rate, among the calculated solids and this network's gases, by rev-vdW-DF2's free energy at 300 °C.", "[RhCl(CO)2]2": {"reaction": "[RhCl(CO)2]2(g) → 2 Rh(s) + 2 C(s) + 2 CO2(g) + Cl2(g)", "electronic energy, and free energy at 200, 300 and 400 °C with each gas at 1 bar, in eV": {"rev-vdW-DF2": [-0.03, -0.9, -1.07, -1.24], "r²SCAN+rVV10": [0.23, -0.64, -0.81, -0.98], "optB88-vdW": [0.19, -0.68, -0.85, -1.02], "RPBE": [0.94, 0.07, -0.1, -0.27]}, "agreement": "The functionals agree on the sign at 300 °C, where they differ by up to 0.97 eV, or 137% of its mean size."}, "Al(CH3)3": {"reaction": "Rh(s) + Al(CH3)3(g) → RhAl(s) + 3/4 C(s) + 9/4 CH4(g)", "electronic energy, and free energy at 200, 300 and 400 °C with each gas at 1 bar, in eV": {"rev-vdW-DF2": [-3.41, -3.72, -3.79, -3.85], "r²SCAN+rVV10": [-3.62, -3.93, -4.0, -4.06], "optB88-vdW": [-3.25, -3.56, -3.63, -3.69], "RPBE": [-3.27, -3.58, -3.65, -3.71]}, "agreement": "The functionals agree on the sign at 300 °C, where they differ by up to 0.37 eV, or 10% of its mean size."}}, "decomposition_in_the_gas": {"method": "Single points in Gaussian bases in our DFT code, on PBE0-D3(BJ) structures, for the single steps that a search with the learned potential OrbMol-v2 found likeliest. Saddles have transition-state theory's rates, and bonds that break without one a ceiling, from rejoining at every collision. The rates are for 10 Pa of the vapour in 100 Pa of N2, and are forward ones alone, so less is lost where the products rejoin. Surfaces, chains and routes of several steps aren't counted, and can be far faster. Against 5 measured rates of silanes' and aluminium alkyls' eliminations at high pressure, the rates were off by a mean factor of 18.1 in ωB97M-V, 19.8 in PBE0-D3(BJ) and 86.0 in r²SCAN-D4. As free-energy barriers, in ωB97M-V, 8 differences between them of over 0.2 eV (0.68 on average) were 29% off, and 100% had the right sign. So ωB97M-V missed our pass mark (tenfold, with differences under 50% off and 85% right in sign). No transition metal's rate was checked, nor the slowing at low pressure. These rates aren't in the simulation.", "[RhCl(CO)2]2": {"fastest_at_400_°C": "Rh2Cl2(CO)4 → Rh2Cl2(CO)3 + CO", "log10 of a ceiling on the calculated channels' forward rate per second at 200, 300 and 400 °C": {"ωB97M-V": [-3.2, 0.6, 3.3], "PBE0-D3(BJ)": [-6.4, -2.0, 1.1], "r²SCAN-D4": [-8.6, -3.8, -0.5], "ωB97M(2)": [-6.1, -1.8, 1.2]}, "notes_on_the_results": {"doubts": ["The splitting of Rh2Cl2(CO)4 isn't counted as decomposition. In ωB97M-V, under 0.1% of the formula units in 10 Pa are single RhCl(CO)2 at 100 °C, and 0.156% at 400 °C. The total lacks their reactions with each other, and the oligomers' own channels, but for a neutral ligand's loss."]}}, "Al(CH3)3": {"fastest_at_400_°C": "Al(CH3)3 → Al(CH3)2 + CH3", "log10 of a ceiling on the calculated channels' forward rate per second at 200, 300 and 400 °C": {"ωB97M-V": [-21.6, -14.8, -9.9], "PBE0-D3(BJ)": [-18.9, -12.6, -8.1], "r²SCAN-D4": [-17.6, -11.4, -7.1], "ωB97M(2)": [-21.1, -14.3, -9.6], "CCSD(T)": [-20.3, -13.7, -9.0]}}}}, "simulated_growth": {"about": "Simulated every 25 °C. Growth is the metal's atoms a nm² in the last cycle, and counts from 0.15. It's unlimited, as in chemical vapour deposition, if it's over 30 or if a dose of the precursor by itself still deposits over a quarter as much after 200 to 1,900 s of it, on the shared steps, which lack any traps or routes that this cycle's add. That deposit may then still be changing, by tenfold or more. What one reactant deposits otherwise is named at about that share, and etching is a net loss of the metal. Such rates assume an endless supply of gas. Self-limited growth needn't be saturated, since the cycle may clear the residues that stop a reactant by itself. A window is where growth is self-limited, the metal's share of the deposit is within 9 at.% of the film's, the precursor doesn't go on depositing with its residues, and no foreign solid is named. One is named only if it's favoured at the end of every dose (in unlimited growth, of the precursor's), among the elements and the incomplete set of compounds, nearly all binary, that were calculated. The face also has to hold over one atom a nm² of each of its foreign elements, even if only in whole ligands, so a solid may be favoured within a window too. Of several, the one that gains most for each of its atoms is named, though another may be more stable. Where the cycles swing, and no solid passes that test in all of them, one that passes it in over half of them is named. Wherever growth passed those tests as self-limited, up to five cycles were also run with the precursor's dose 100 times as long, and likewise with that of any co-reactant with Al or Zn. The precursor's part of a deposit is its metal, and that co-reactant's is all the rest. Unless that part was then under 4.5 atoms a nm², or under 7.5 times the usual growth, whole runs followed with the dose 10 and 100 times as long, and one that swings gives its mean. A rise from one length to the next is steep if each usual dose's length adds over 0.15 atoms a nm², and over a quarter of the usual growth. Growth doesn't count as self-limited where that part passes 45 atoms a nm² (80 for the precursor on a metal, with a co-reactant of Si or B, or with one of Al or Zn where the precursor alone deposits under 0.15) with or after a steep rise, even if it then levels off. Where the hundredfold dose gave under 45, but over 13.5 and over 22.5 times the usual growth, a dose 1,000 times as long was run too, which counts only if its own rise is steep. All those runs start from the clean face, which a longer dose can poison sooner, so a rise can be missed. The amounts are given up to 400 °C, and not for the further runs. All four functionals put every checked deposition from a halide, a carbonyl or RuO4 too far uphill, by about half of its enthalpy's mean size, so a lack of growth, or etching, may be false even where they agree.", "doubt": "In the model all sites are alike, and each fragment and top has the best place that was found, so on this face every site can act as the step's edge, and the terraces have no paths of their own. The precursor's carbon has no sink in the model's main runs, so any that stays shuts the face, and limits the growth by assumption. A lack of deposition by the precursor alone, or a window's upper end, is therefore no sign that it's stable. In the other limit, if its carbon can also become graphite with no barrier, which may be too easy, the precursor alone first goes on depositing at 175 °C in rev-vdW-DF2. Only bare C atoms and chains become graphite, so any other fragments can jam the face, and delay that by over 100 K. AlCl or RhCl3 (which is assumed to be as volatile as RhI3) leaves as fast as its vapour pressure in the model allows at 475 to 575 °C in rev-vdW-DF2; 300 to 375 and 550 to 650 °C in r²SCAN+rVV10; 175 and 525 to 650 °C in optB88-vdW. That rate is an upper bound, and the pressure can be several powers of ten off, so any etching, onset or end of growth there is unsure. Growth counts as self-limited at 275 °C in r²SCAN+rVV10, but may not be saturated, since at up to 100 K less the deposit rises steeply with a longer dose. At 175 to 250 °C in rev-vdW-DF2; 250 to 350 °C in r²SCAN+rVV10; 200 to 250 °C in optB88-vdW; 250 °C in RPBE the cycles don't settle, but swing, and their mean is given. Such swings need the model's uniform layer, and may not be real. Near or below the simulated amounts of C*, DFT's layers rebuild the face or react, so their saturation is unsure, and a real face may go on reacting.", "rev-vdW-DF2": {"outcomes": {"50 to 150 °C": "no growth of Rh, with solid C favoured", "175 °C": "self-limited growth, with solid C favoured", "200 °C": "growth, with solid C favoured; the deposit rises steeply with a longer dose of [RhCl(CO)2]2, to several layers", "225 to 650 °C": "unlimited growth, with solid C favoured"}, "°C": [100, 150, 200, 250, 300, 350, 400], "Rh in a cycle": [0, 0.064, 3.2, 29, 120, 620, 2800], "Rh from the precursor alone, with no sink for its carbon": [0, 0.032, 0.72, 11, 100, 670, 3200], "Rh from the precursor alone, if its residues can form solids, and its carbon graphite, with no barrier": [0, 0.032, 0.72, 11, 100, 670, 3200], "atoms a nm² in a cycle with longer doses of [RhCl(CO)2]2": {"175 °C": {"times as long": [1, 10, 100, 1000], "Rh": [1.5, 5.1, 45, 77]}, "200 °C": {"times as long": [1, 10, 100], "Rh": [3.2, 18, 65]}}, "where_the_layer_swings_from_cycle_to_cycle_so_that_the_last_ones'_mean_is_given": "175 to 250 °C", "C left in broken ligands by its first dose": [0, 0, 0, 0, 0, 0, 0], "at_150_°C_where_the_cycles_give_no_growth": {"left_on_each_nm2": {"Al*": 11, "C*": 10, "AlCl*": 6.5, "Al(CH3)*": 2.7}, "most_limiting_step": "The face is still slowly filling with Cl, of which the doses remove less than they bring."}}, "r²SCAN+rVV10": {"outcomes": {"50 to 225 °C": "no growth of Rh, with solid C favoured", "250 °C": "growth, with solid C favoured; the deposit rises steeply with a longer dose of [RhCl(CO)2]2, to several layers", "275 °C": "self-limited growth, with solid C favoured", "300 to 650 °C": "unlimited growth, with solid C favoured"}, "°C": [100, 150, 200, 250, 300, 350, 400], "Rh in a cycle": [0, 0, 0.073, 2.9, 17, 60, 300], "Rh from the precursor alone, with no sink for its carbon": [0, 0, 0.034, 0.53, 7.0, 62, 360], "Rh from the precursor alone, if its residues can form solids, and its carbon graphite, with no barrier": [0, 0, 0.034, 0.53, 7.0, 62, 360], "atoms a nm² in a cycle with longer doses of [RhCl(CO)2]2": {"250 °C": {"times as long": [1, 10, 100], "Rh": [2.9, 18, 59]}, "275 °C": {"times as long": [1, 10, 100], "Rh": [8.9, 24, 140]}}, "still_changing_in_the_last_cycle": "200 to 225 °C", "earlier_cycles_that_did_grow_where_the_last_doesn't,_if_ten_or_more": {"225 °C": 39}, "where_the_layer_swings_from_cycle_to_cycle_so_that_the_last_ones'_mean_is_given": "250 to 350 °C", "C left in broken ligands by its first dose": [0, 0, 0, 0, 0, 0, 0], "at_225_°C_where_the_cycles_give_no_growth": {"left_on_each_nm2": {"AlCl*": 12, "C*": 9.6, "Al*": 8.7, "C2*": 0.92}, "most_limiting_step": "2 Cl* → Cl2(g), in the dose and purge of Al(CH3)3. Its barrier on the bare face is 5.48 eV. Made ten times faster both ways, it raises the growth a few cycles later from 0.12 to 0.23, the most of 8 tried that pile up no residue. Over the last 20 of 200 more cycles the mean growth is 0.2 with that haste, and 0.12 without."}}, "optB88-vdW": {"outcomes": {"50 to 150 °C": "no growth of Rh, with solid C favoured", "175 °C": "unlimited growth, with solid C favoured", "200 to 225 °C": "growth, with solid C favoured; the deposit rises steeply with a longer dose of [RhCl(CO)2]2, to several layers", "250 to 650 °C": "unlimited growth, with solid C favoured"}, "°C": [100, 150, 200, 250, 300, 350, 400], "Rh in a cycle": [0, 0.047, 3.4, 28, 110, 460, 2000], "Rh from the precursor alone, with no sink for its carbon": [0, 0.018, 0.44, 7.4, 70, 440, 2100], "Rh from the precursor alone, if its residues can form solids, and its carbon graphite, with no barrier": [0, 0.018, 0.44, 7.4, 70, 440, 2100], "atoms a nm² in a cycle with longer doses of [RhCl(CO)2]2": {"200 °C": {"times as long": [1, 10, 100], "Rh": [3.4, 24, 58]}, "225 °C": {"times as long": [1, 10, 100], "Rh": [11, 54, 160]}}, "still_changing_in_the_last_cycle": "150 to 175 °C", "where_the_layer_swings_from_cycle_to_cycle_so_that_the_last_ones'_mean_is_given": "200 to 250 °C", "C left in broken ligands by its first dose": [0, 0, 0, 0, 0, 0, 0], "at_150_°C_where_the_cycles_give_no_growth": {"left_on_each_nm2": {"C*": 11, "Al*": 9.4, "AlCl*": 5.5, "Al(CH3)*": 3.5}, "most_limiting_step": "The face is still slowly filling with Cl, of which the doses remove less than they bring."}}, "RPBE": {"outcomes": {"50 to 175 °C": "no growth of Rh, with solid C favoured", "200 to 650 °C": "unlimited growth, with solid C favoured"}, "°C": [100, 150, 200, 250, 300, 350, 400], "Rh in a cycle": [0, 0, 0.16, 9.2, 69, 780, 3400], "Rh from the precursor alone, with no sink for its carbon": [0.0093, 0.34, 6.9, 110, 1100, 6500, 24000], "Rh from the precursor alone, if its residues can form solids, and its carbon graphite, with no barrier": [0.0093, 0.34, 6.9, 110, 1100, 6500, 24000], "still_changing_in_the_last_cycle": "200 °C", "where_the_layer_swings_from_cycle_to_cycle_so_that_the_last_ones'_mean_is_given": "250 °C", "C left in broken ligands by its first dose": [0, 0, 0, 0, 0, 0, 0], "at_175_°C_where_the_cycles_give_no_growth": {"left_on_each_nm2": {"C*": 11, "Al*": 4.0, "AlCl*": 2.3, "Al(CH3)*": 2.0}, "most_limiting_step": "The face is still slowly filling with C and Cl, of which the doses remove less than they bring."}}, "rev-vdW-DF2, if every adsorbate crowds every other": {"50 to 75 °C": "no growth of Rh, with solid C favoured", "100 to 150 °C": "no growth of Rh", "175 °C": "unlimited growth", "200 to 350 °C": "unlimited growth, with solid C favoured", "375 to 400 °C": "unlimited growth, with solid RhAl favoured", "425 to 650 °C": "unlimited growth"}, "rev-vdW-DF2, if a metal atom can join or leave the film with one halogen, as at a kink": {"50 to 150 °C": "no growth of Rh, with solid C favoured", "175 to 650 °C": "unlimited growth, with solid C favoured"}}, "one_simulated_cycle": {"about": "The mean of the last 36 of the 100 cycles, which swing, of rev-vdW-DF2's simulation at 200 °C, on each nm². Only the largest amounts are given.", "doses": [{"dose": "[RhCl(CO)2]2", "gases_given_off_less_taken_up": {"CO(g)": 6.3, "[RhCl(CO)2]2(g)": -1.3, "AlCl3(g)": 0.76, "RhCl(CO)2(g)": -0.66, "H2(g)": 0.38, "C2H2(g)": 0.21, "AlCl(g)": 0.13}, "left_after_its_purge": {"C*": 10, "Al*": 8.7, "AlCl*": 7.3, "Al(CH3)*": 1.9, "C2*": 0.89, "AlCl3*": 0.18}}, {"dose": "Al(CH3)3", "gases_given_off_less_taken_up": {"H2(g)": 1.4, "Al(CH3)3(g)": -1.1, "C2H2(g)": 0.92, "CH4(g)": 0.78, "CH3(g)": 0.32, "AlCl3(g)": 0.21, "AlCl(g)": 0.043}, "left_after_its_purge": {"C*": 9.9, "Al*": 9.4, "AlCl*": 7.2, "Al(CH3)*": 2.4, "C2*": 0.9, "CHC*": 0.096}}]}, "simulated_window_up_to_400_°C": {"rev-vdW-DF2": "none", "r²SCAN+rVV10": "none", "optB88-vdW": "none", "RPBE": "none", "agreement": "No functional has one.", "rev-vdW-DF2, if every adsorbate crowds every other": "none", "rev-vdW-DF2, if the steps whose tops weren't found have no barrier": "none", "rev-vdW-DF2, if a metal atom can join or leave the film with one halogen, as at a kink": "none", "self-limited growth, without the window's other conditions": {"rev-vdW-DF2": "175 °C", "r²SCAN+rVV10": "275 °C", "optB88-vdW": "none", "RPBE": "none"}}}